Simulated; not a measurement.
{"formula": "LuVO4", "space_group": "I4_1/amd", "property": "the gap in a hybrid made for molecules, with unscreened exchange at long range", "method": {"name": "a long-range corrected hybrid, starting from the crystal as relaxed in r²SCAN", "program": "dft", "settings": {"hybrid": "LC-wPBE"}, "run_in": "LC-ωPBE", "as_run": ["The DFT code calculated the crystal as relaxed in r²SCAN, with no atom moved, in LC-ωPBE, which has no exact exchange at short range and 100% at long range, on PBE."], "in_general": "CAM-B3LYP (Yanai et al., 2004) and LC-ωPBE (Vydrov and Scuseria, 2006) lack a crystal's screening. Spin–orbit coupling and zero-point motion are left out. Allowing for those, in our tests CAM-B3LYP's gaps were 1 to 3 eV too wide in semiconductors and main-group oxides, and LC-ωPBE's 4 to 5, reaching 5 and 7 with partly filled d shells. CAM-B3LYP was within about 1 eV in alkali halides and alkaline-earth fluorides. The DFT code gives the levels and the moments. Our own scripts find the band edges, taking levels between the k-mesh's points from a like hybrid of shorter range."}, "notes": ["The DFT code calculated the crystal as relaxed in r²SCAN, with no atom moved, in LC-ωPBE, which has no exact exchange at short range and 100% at long range, on PBE."], "structure": {"origin_choice": 2, "cell": {"a": 7.016, "c": 6.215}, "sites": [["Lu", "4a", 0, 0.75, 0.125], ["V", "4b", 0, 0.25, 0.375], ["O", "16h", 0, 0.0631, 0.1996]], "relaxed_in": "r²SCAN", "starting_structure": "a measured one from the Crystallography Open Database"}, "values": {"band_gap_by_LC-ωPBE_in_eV": 9.94}, "notes_on_the_results": {"notes": ["Band gap (LC-ωPBE): 9.94 eV, direct, at Γ. r²SCAN's own gap is 3.32 eV, and direct."]}, "run_times": {"this_calculation": ["LC-ωPBE single point (12 atoms, 32 k-points): 13 s on 16 vCPUs (AMD EPYC)."]}}